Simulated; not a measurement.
{"material": "amorphous SiO₂/largely crystalline HfO₂ with an oxide layer of 75% Nd and 25% Dy", "family": "dipole layers between amorphous silica and largely crystalline hafnia", "design": {"dopant": "Dy", "codopant": "Nd", "share": 75}, "added_cations_1e14_per_cm2": {"Dy": 1.81, "Nd": 5.44}, "method": "Learned potentials made this structure. NEP89 quenched the two films, and PET-MAD relaxed them, and then, with every mass set to 25 u, melted the middle of the stack at 5000 K, held it at 3200 K for 4.5 ps, cooled it to 1400 K in 9 ps and then to 100 K, and relaxed it. r²SCAN in our DFT code at 500 eV (PAW, Γ point, dipole correction) then relaxed it for up to 12 steps, towards 0.12 eV/Å. Atoms tagged 0 stayed where the potentials put them, and those tagged 2 moved as one body. The undoped stacks' and crystalline oxides' values were calculated beforehand in our DFT code, with the same PAW files. A threshold shift is the vacuum step of a blank, which is the same stack with a layer of HfO₂, less this stack's. The learned potential is poor for open 4f shells, so it melted Y in place of Dy, and only the DFT relaxation tells the two apart. There Dy is trivalent, with its 4f electrons held in the core, so their levels are left out of the gap. The learned potential is poor for open 4f shells, so it melted La in place of Nd, and only the DFT relaxation tells the two apart. There Nd is trivalent, with its 4f electrons held in the core, so their levels are left out of the gap.", "check_against_measurements": "This method missed its check: for six elements, differences between mean shifts were 0.32 V off, where 0.25 was allowed and predicting no change gives 0.44. That supports a large change's direction, and not its size. The other quantities are unchecked. Measured with Dy alone, in other stacks: about −0.25 V from a 1 nm cap, of which an unknown share reached the interface (Van Elshocht et al., Journal of Vacuum Science and Technology B 27, 209, 2009). No measured shift was compared for Nd.", "limits": "There is no silicon channel, gate metal or fixed charge, and the layer was put at the interface by hand. The potentials have no explicit long-range electrostatics. PET-MAD's energies favour large dipoles more than r²SCAN's do, so it probably exaggerates differences between layers. The slab's free faces can set its gap. The melt's height is fixed by an assumed volume for each oxide, which the added thickness mostly repeats.", "note": "This is one small glass. Its step scatters from glass to glass by 0.6 to 1.2 V, depending on the layer, so only the mean of many is a prediction. A state's shares are as our DFT code divides it among the atoms, and another division would give other shares.", "caution": "Some of these results are doubtful; see the notes after them.", "zero_of_the_shifts": "The blank only adds HfO₂ to HfO₂, which should shift nothing, yet its vacuum step lies 0.26 ± 0.05 V from that of the stack with no layer, for an unknown cause. So the zero of these shifts is unsure by about that much, and those from the blank were mostly more negative than the measured ones.", "threshold_shift_of_all_cells_V": {"mean": -0.584, "standard_error": 0.072, "cells": 128, "mean_from_the_stack_with_no_layer": -0.319}, "r2SCAN": {"vacuum_step_hafnia_less_silica_eV": -0.335, "slab_gap_eV": 4.101, "highest_filled_state_shares": {"Si": 0.0, "O": 0.94, "Hf": 0.03, "Dy": 0.0, "Nd": 0.02}, "lowest_empty_state_shares": {"Si": 0.19, "O": 0.65, "Hf": 0.06, "Dy": 0.01, "Nd": 0.1}, "threshold_shift_V": -1.497, "largest_force_left_eV_per_angstrom": 0.059, "dopants": {"Dy": {"effective_coordination_number": 5.84, "oxygen_bond_angstrom": 2.268, "share_of_its_oxygens_on_Si": 0.25, "share_of_its_oxygens_on_Hf": 0.75}, "Nd": {"effective_coordination_number": 5.59, "oxygen_bond_angstrom": 2.392, "share_of_its_oxygens_on_Si": 0.33, "share_of_its_oxygens_on_Hf": 0.77}}, "Si_O_Si_bridges": 43, "oxygens_on_one_Si": 10, "O_O_bonds": 0}, "structure_from_the_learned_potentials": {"cell_angstrom": [10.5, 10.5, 30.0], "elements": "Si O O O O Si O Si O O O O O O O O Si O O O O Si Si O Si Si Si Si O O O O O O O O O Si O O O Si Si O O O Si O Si Si Si Si O O Si O O O O O O O Si Si O O Si Si O Si O O Hf O O O Hf O O Hf O Hf Hf Hf O O O Hf Hf Hf O O O O O O O O O O O Hf O Hf Hf O O O Hf Hf O Hf O Hf O O O O O Hf Hf O O O O O Hf O O O O Hf Hf O Hf O O O O O O O Hf Hf Dy O O Nd O Nd Nd O O O O Nd O O O O Nd Dy Nd O", "tags": "11111001100110100000000001110111011111111100100110011011011010110000000121211111112121121212121212212222112111111121222221222111221221112222122211111111111111111111", "positions_angstrom": [[2.863, 0.641, 11.566], [6.403, 4.313, 11.884], [2.524, 7.185, 12.525], [3.857, 5.37, 11.209], [4.103, 10.493, 10.738], [8.188, 0.898, 7.104], [1.486, 5.811, 5.455], [5.065, 5.23, 12.286], [10.048, 10.405, 17.376], [5.612, 6.841, 7.451], [10.018, 4.666, 8.714], [8.014, 2.972, 10.306], [9.812, 3.973, 13.77], [2.063, 1.444, 8.075], [8.892, 9.051, 10.497], [3.98, 1.221, 6.126], [5.26, 0.381, 6.697], [0.76, 6.857, 7.77], [5.217, 0.581, 8.297], [10.128, 4.132, 6.208], [8.543, 2.496, 7.43], [6.962, 6.324, 8.25], [1.515, 7.2, 6.364], [6.756, 0.891, 6.292], [4.861, 9.972, 9.405], [2.313, 5.964, 11.54], [9.261, 1.964, 10.691], [0.849, 10.022, 13.692], [9.312, 0.175, 6.129], [3.426, 2.0, 12.293], [8.97, 5.064, 11.488], [1.221, 4.934, 12.364], [3.102, 7.544, 6.578], [2.24, 10.265, 12.814], [5.653, 9.762, 20.613], [8.218, 6.768, 13.901], [6.279, 9.417, 10.002], [10.229, 4.274, 12.246], [1.664, 0.527, 10.451], [10.063, 1.406, 9.413], [6.881, 5.467, 9.667], [8.771, 9.665, 11.972], [1.259, 4.335, 6.168], [4.125, 8.691, 8.712], [1.584, 5.867, 10.035], [7.865, 5.227, 7.384], [2.407, 1.551, 6.444], [5.761, 6.682, 12.687], [8.354, 6.063, 15.371], [0.943, 5.465, 8.591], [9.067, 4.085, 7.463], [7.74, 9.151, 9.365], [7.508, 8.925, 12.709], [0.387, 9.993, 7.994], [6.864, 7.609, 13.49], [1.37, 9.114, 14.932], [1.448, 0.438, 5.748], [8.64, 0.807, 11.72], [5.282, 2.167, 14.359], [7.754, 7.709, 8.682], [10.349, 2.832, 11.504], [8.077, 10.421, 8.449], [7.603, 4.503, 10.769], [3.916, 2.77, 13.727], [0.643, 8.482, 5.811], [5.111, 9.277, 6.372], [0.287, 9.986, 6.37], [4.492, 8.036, 7.256], [2.027, 2.975, 5.711], [0.948, 0.635, 8.995], [1.867, 4.512, 7.671], [2.631, 2.808, 14.705], [8.455, 9.688, 23.007], [0.497, 2.9, 16.586], [4.574, 9.681, 24.493], [5.603, 2.586, 20.602], [1.613, 0.965, 20.561], [2.677, 1.011, 18.837], [5.529, 6.008, 16.83], [6.268, 7.896, 17.188], [7.319, 2.509, 16.544], [6.769, 8.053, 20.528], [0.62, 0.927, 24.104], [4.183, 2.653, 19.123], [7.34, 0.939, 22.724], [8.212, 7.28, 16.466], [10.375, 7.757, 19.056], [5.872, 0.934, 24.117], [10.481, 6.299, 17.684], [3.212, 6.172, 23.013], [7.732, 8.27, 18.776], [1.765, 9.674, 24.531], [5.354, 7.61, 19.14], [4.574, 6.176, 24.495], [8.172, 9.607, 20.934], [1.767, 6.172, 24.532], [1.671, 6.013, 16.756], [7.02, 6.188, 24.545], [1.77, 2.673, 24.531], [2.152, 6.168, 20.789], [4.624, 4.432, 22.53], [0.622, 7.925, 24.108], [4.62, 0.929, 22.532], [0.622, 4.424, 24.107], [6.292, 4.206, 17.191], [2.869, 2.665, 20.937], [4.577, 2.684, 24.486], [4.73, 2.9, 17.099], [5.736, 1.06, 16.277], [1.419, 8.103, 20.479], [7.326, 0.667, 14.743], [6.761, 0.932, 20.416], [0.052, 4.902, 19.001], [1.454, 4.235, 20.383], [9.867, 0.939, 22.52], [6.118, 8.134, 14.81], [9.872, 7.933, 22.524], [4.625, 7.924, 22.535], [9.825, 9.688, 24.478], [5.871, 4.434, 24.119], [8.458, 6.188, 23.013], [5.267, 4.512, 19.103], [7.342, 7.936, 22.727], [7.02, 2.685, 24.539], [7.017, 9.685, 24.536], [2.472, 8.137, 18.886], [6.857, 4.289, 20.46], [2.799, 9.665, 20.934], [2.094, 0.924, 22.716], [9.826, 6.182, 24.486], [8.094, 2.744, 20.887], [8.456, 2.688, 23.008], [3.21, 9.675, 23.014], [0.395, 2.466, 20.11], [9.253, 9.607, 19.076], [0.336, 9.937, 20.294], [9.869, 4.436, 22.524], [2.098, 7.923, 22.723], [7.342, 4.441, 22.729], [2.094, 4.424, 22.718], [7.514, 6.168, 20.939], [9.828, 2.684, 24.48], [5.873, 7.932, 24.122], [3.21, 2.676, 23.009], [1.09, 4.34, 15.159], [2.638, 4.05, 18.85], [0.163, 0.781, 14.427], [3.653, 8.546, 14.715], [4.36, 4.363, 13.469], [9.372, 2.68, 18.272], [1.747, 1.003, 16.324], [9.799, 5.547, 15.883], [3.954, 0.211, 15.762], [7.34, 4.819, 15.41], [6.702, 9.852, 16.865], [8.747, 9.741, 15.544], [4.274, 8.33, 16.91], [7.741, 4.354, 18.612], [5.396, 0.977, 18.61], [10.098, 9.341, 12.849], [7.674, 2.748, 14.141], [4.117, 9.621, 19.005], [3.585, 6.18, 18.237], [8.148, 0.822, 19.009]]}, "structure_after_r2SCAN": {"cell_angstrom": [10.5, 10.5, 30.0], "elements": "Si O O O O Si O Si O O O O O O O O Si O O O O Si Si O Si Si Si Si O O O O O O O O O Si O O O Si Si O O O Si O Si Si Si Si O O Si O O O O O O O Si Si O O Si Si O Si O O Hf O O O Hf O O Hf O Hf Hf Hf O O O Hf Hf Hf O O O O O O O O O O O Hf O Hf Hf O O O Hf Hf O Hf O Hf O O O O O Hf Hf O O O O O Hf O O O O Hf Hf O Hf O O O O O O O Hf Hf Dy O O Nd O Nd Nd O O O O Nd O O O O Nd Dy Nd O", "tags": "11111001100110100000000001110111011111111100100110011011011010110000000121211111112121121212121212212222112111111121222221222111221221112222122211111111111111111111", "positions_angstrom": [[2.816, 0.615, 11.538], [6.296, 4.205, 11.804], [2.53, 7.162, 12.494], [3.736, 5.28, 11.13], [4.077, 10.481, 10.725], [8.188, 0.898, 7.104], [1.486, 5.811, 5.455], [4.968, 5.165, 12.182], [9.84, 10.242, 17.081], [5.612, 6.841, 7.451], [10.018, 4.666, 8.714], [7.964, 2.952, 10.229], [9.625, 3.883, 13.638], [2.063, 1.444, 8.075], [8.907, 9.048, 10.448], [3.98, 1.221, 6.126], [5.26, 0.381, 6.697], [0.76, 6.857, 7.77], [5.217, 0.581, 8.297], [10.128, 4.132, 6.208], [8.543, 2.496, 7.43], [6.962, 6.324, 8.25], [1.515, 7.2, 6.364], [6.756, 0.891, 6.292], [4.861, 9.972, 9.405], [2.242, 5.938, 11.531], [9.236, 1.974, 10.618], [0.735, 10.009, 13.599], [9.312, 0.175, 6.129], [3.308, 2.013, 12.198], [8.868, 5.062, 11.407], [1.085, 4.981, 12.348], [3.102, 7.544, 6.578], [2.168, 10.212, 12.754], [5.384, 9.697, 20.276], [8.077, 6.761, 13.673], [6.278, 9.42, 9.991], [10.12, 4.277, 12.169], [1.622, 0.473, 10.435], [10.06, 1.42, 9.352], [6.804, 5.451, 9.635], [8.697, 9.673, 11.903], [1.259, 4.335, 6.168], [4.125, 8.691, 8.712], [1.526, 5.892, 10.031], [7.865, 5.227, 7.384], [2.407, 1.551, 6.444], [5.7, 6.629, 12.393], [8.14, 6.005, 15.124], [0.943, 5.465, 8.591], [9.067, 4.085, 7.463], [7.735, 9.15, 9.349], [7.391, 8.943, 12.565], [0.387, 9.993, 7.994], [6.715, 7.588, 13.258], [1.222, 9.125, 14.858], [1.448, 0.438, 5.748], [8.616, 0.816, 11.639], [5.154, 2.132, 14.182], [7.754, 7.709, 8.682], [10.33, 2.876, 11.376], [8.077, 10.421, 8.449], [7.513, 4.462, 10.718], [3.774, 2.768, 13.641], [0.643, 8.482, 5.811], [5.111, 9.277, 6.372], [0.287, 9.986, 6.37], [4.492, 8.036, 7.256], [2.027, 2.975, 5.711], [0.948, 0.635, 8.995], [1.867, 4.512, 7.671], [2.483, 2.766, 14.602], [8.177, 9.611, 22.668], [0.233, 2.773, 16.457], [4.296, 9.604, 24.154], [5.348, 2.51, 20.283], [1.367, 0.881, 20.232], [2.425, 0.926, 18.491], [5.255, 5.951, 16.538], [6.036, 7.815, 16.928], [7.139, 2.497, 16.306], [6.491, 7.982, 20.227], [0.342, 0.849, 23.765], [3.94, 2.592, 18.805], [7.062, 0.862, 22.385], [7.989, 7.24, 16.196], [10.09, 7.656, 18.848], [5.593, 0.857, 23.778], [10.212, 6.225, 17.47], [2.934, 6.095, 22.674], [7.478, 8.168, 18.493], [1.487, 9.597, 24.192], [5.077, 7.517, 18.864], [4.296, 6.098, 24.156], [7.9, 9.546, 20.609], [1.488, 6.094, 24.193], [1.413, 5.908, 16.578], [6.741, 6.11, 24.206], [1.491, 2.595, 24.192], [1.958, 6.086, 20.449], [4.346, 4.354, 22.19], [0.344, 7.847, 23.769], [4.342, 0.852, 22.193], [0.343, 4.347, 23.768], [6.043, 4.169, 16.907], [2.626, 2.577, 20.598], [4.299, 2.606, 24.147], [4.524, 2.844, 16.815], [5.569, 0.993, 16.042], [1.179, 8.025, 20.163], [7.201, 0.623, 14.535], [6.504, 0.854, 20.073], [-0.234, 4.816, 18.768], [1.224, 4.151, 20.046], [9.589, 0.861, 22.181], [5.883, 8.067, 14.535], [9.593, 7.856, 22.185], [4.346, 7.846, 22.196], [9.546, 9.61, 24.139], [5.593, 4.357, 23.78], [8.179, 6.11, 22.674], [4.996, 4.468, 18.812], [7.064, 7.858, 22.388], [6.742, 2.608, 24.2], [6.739, 9.608, 24.198], [2.193, 8.05, 18.553], [6.584, 4.231, 20.151], [2.554, 9.593, 20.593], [1.815, 0.847, 22.377], [9.548, 6.105, 24.147], [7.838, 2.685, 20.534], [8.177, 2.611, 22.67], [2.932, 9.598, 22.675], [0.161, 2.38, 19.786], [9.004, 9.522, 18.786], [0.086, 9.862, 19.99], [9.591, 4.359, 22.184], [1.82, 7.845, 22.384], [7.064, 4.364, 22.39], [1.816, 4.346, 22.379], [7.243, 6.099, 20.627], [9.55, 2.607, 24.141], [5.595, 7.854, 23.783], [2.932, 2.598, 22.67], [0.874, 4.212, 15.09], [2.4, 3.99, 18.511], [0.04, 0.798, 14.24], [3.471, 8.56, 14.514], [4.243, 4.36, 13.397], [9.072, 2.658, 18.072], [1.511, 0.901, 16.165], [9.54, 5.438, 15.693], [3.767, 0.174, 15.577], [7.077, 4.803, 15.105], [6.504, 9.748, 16.584], [8.553, 9.63, 15.303], [4.038, 8.247, 16.668], [7.49, 4.35, 18.315], [5.173, 0.906, 18.292], [9.978, 9.276, 12.811], [7.505, 2.714, 13.986], [3.859, 9.54, 18.656], [3.354, 6.126, 17.96], [7.923, 0.749, 18.686]]}, "notes_on_the_results": {"known_limit": "Where our DFT code holds a lanthanide's 4f shell in the core, it uses pslibrary's PAW files with an added f projector. That projector was set by agreement with VASP, so a repeat in VASP isn't wholly independent. "}, "run_times": ["melt and quench of 2 cells with the learned potential PET-MAD, 64 runs (164 atoms): 2,217 to 6,336 s each on 4 vCPUs (AMD EPYC, Intel Xeon).", "r²SCAN relaxation in our DFT code, 128 runs (164 atoms): 153 to 1,060 s each on 16 vCPUs (AMD EPYC, Intel Xeon).", "HSE06 single point in our DFT code, 4 runs (164 atoms): 430 to 1,171 s each on 16 vCPUs (AMD EPYC, Intel Xeon)."]}